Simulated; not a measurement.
{"formula": "BaMg2Ti2O7", "space_group": "Imm2", "property": "spin–orbit splittings at the band edges", "method": {"name": "r²SCAN with spin–orbit coupling", "program": "dft", "known_error": "In our tests on 11 semiconductors with no atom heavier than tellurium, r²SCAN's split-off energies were typically 5% under the measured ones (in Carrier and Wei, arXiv:cond-mat/0403409), while its gaps are usually too narrow, and its spin splittings have had only one test against measurement (Sakano et al., arXiv:1205.3005)."}, "notes": ["The bands, and so the gap, were made self-consistent with spin–orbit coupling, with no atom moved.", "Coordinates of k are in the reciprocal axes of the conventional cell.", "The remaining notes are on the crystal's structure and ground state.", "The gap in r²SCAN is typically 20 to 30% too narrow, by our tests."], "values": {"r²SCAN_gap_without_the_coupling_eV": 2.69, "r²SCAN_gap_with_the_coupling_eV": 2.69, "valence_top_at": "near k = (0.5, 0.38, 0.5)", "conduction_bottom_at": "zone-boundary point k = (0, 1, 0)", "valence_spin_splitting_meV": 0, "valence_spin_splitting_coefficient_α_eV_Å": "under 0.05", "conduction_spin_splitting_meV": 0, "conduction_spin_splitting_coefficient_α_eV_Å": "under 0.05"}, "structure": {"cell": {"a": 3.991, "b": 16.661, "c": 4.143}, "sites": [["Ba", "2a", 0, 0, 0], ["Mg", "4d", 0, 0.25, 0.4732], ["Ti", "4d", 0, 0.3839, 0.0185], ["O", "2b", 0, 0.5, 0.9703], ["O", "4d", 0, 0.1206, 0.473], ["O", "4d", 0, 0.2671, 0.9686], ["O", "4d", 0, 0.3793, 0.4537]], "relaxed_in": "r²SCAN", "starting_structure": "a calculated one from the Alexandria database"}, "ground_state": {"method": "r²SCAN", "program": "dft", "energy_above_hull_meV_per_atom": 28, "magnetic_order": "none"}, "notes_on_the_results": {"notes": ["Without the coupling, neither edge is a threefold level that lies clear of the other bands, so no split-off energy is given.", "Spins at the valence edge: the band's two branches lie within 1 meV of each other. Near the zone-boundary point k = (0.5, 0, 0.5) they have no splitting that is linear in k, or one with a coefficient under 0.05 eV Å.", "Spins at the conduction edge: the band's two branches lie within 1 meV of each other. Near the zone-boundary point k = (0, 1, 0) they have no splitting that is linear in k, or one with a coefficient under 0.05 eV Å. The fit gives about 0.028, which is too small to be resolved here."]}, "run_times": {"this_property": ["r²SCAN+SOC single point with band energies (12 atoms, 64 k-points, with a search for the band edges over many further k-points): 37 s on 16 vCPUs (AMD EPYC)."]}}